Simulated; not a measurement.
{"series": "Responses to fields and strains: AlN with 8 Mg on cation sites and 8 Zr on cation sites, in a cell of 48 formula units, as a film", "what_changes": "the strain", "about": "These values are gathered from the members' own records, and the series may have further members that aren't given here. A pair of members is compared in the methods that have both. The methods disagree on it if two put it in opposite orders, each by more than any stated margin, and it's otherwise too close to tell if one is within that margin. Signs are counted likewise. A percentage is null where the mean size is within the margin. Agreement between methods doesn't show that they're right.", "quantities": [{"quantity": "the wurtzite phase's static permittivity along c", "methods_and_checks": ["DFT, for one domain at 0 K, from structures that the learned potential PET-MAD proposed. Each functional has its own relaxations. Against measurements, the static permittivity of stress-free cells in r²SCAN+rVV10 had errors of −35 to +15% (9 values) in AlN and its alloys."], "members": [{"member": "-3%", "r²SCAN+rVV10": 11.61, "r²SCAN": 11.59, "PBEsol": 12.39, "LDA": 12.26}, {"member": "-2%", "r²SCAN+rVV10": 11.88, "r²SCAN": 11.88, "PBEsol": 12.69, "LDA": 12.52}, {"member": "-1%", "r²SCAN+rVV10": 12.27, "r²SCAN": 12.27, "PBEsol": 13.14, "LDA": 12.94}, {"member": "0%", "r²SCAN+rVV10": 12.79, "r²SCAN": 12.78, "PBEsol": 13.75, "LDA": 13.54}, {"member": "1%", "r²SCAN+rVV10": 13.45, "r²SCAN": 13.42, "PBEsol": 14.56, "LDA": 14.35}, {"member": "2%", "r²SCAN+rVV10": 14.28, "r²SCAN": 14.21, "PBEsol": 15.61, "LDA": 15.39}, {"member": "3%", "r²SCAN+rVV10": 15.3, "r²SCAN": 15.18, "PBEsol": 16.97, "LDA": 16.73}], "agreement": {"margin": 0.05, "all methods": {"on_each_member's_sign": {"agree": 7, "disagree": 0}, "on_each_pair's_order": {"agree": 21, "disagree": 0}}, "r²SCAN against r²SCAN+rVV10": {"on_each_member's_sign": {"agree": 7, "disagree": 0}, "on_each_pair's_order": {"agree": 21, "disagree": 0}, "mean_difference": -0.0357, "mean_absolute_difference_as_percent_of_the_mean_size": 0.3, "mean_absolute_difference_in_changes_between_members_as_percent_of_their_mean_size": 3.0}, "PBEsol against r²SCAN+rVV10": {"on_each_member's_sign": {"agree": 7, "disagree": 0}, "on_each_pair's_order": {"agree": 21, "disagree": 0}, "mean_difference": 1.08, "mean_absolute_difference_as_percent_of_the_mean_size": 8.2, "mean_absolute_difference_in_changes_between_members_as_percent_of_their_mean_size": 23.2}, "LDA against r²SCAN+rVV10": {"on_each_member's_sign": {"agree": 7, "disagree": 0}, "on_each_pair's_order": {"agree": 21, "disagree": 0}, "mean_difference": 0.879, "mean_absolute_difference_as_percent_of_the_mean_size": 6.7, "mean_absolute_difference_in_changes_between_members_as_percent_of_their_mean_size": 20.6}}}, {"quantity": "the wurtzite phase's e33, in C/m²", "methods_and_checks": ["DFT, for one domain at 0 K, from structures that the learned potential PET-MAD proposed. Each functional has its own relaxations. Against measurements, the constants e of stress-free cells in r²SCAN+rVV10 had errors of −13 to +24% (14 values) in AlN and its alloys."], "members": [{"member": "-3%", "r²SCAN+rVV10": 1.58, "r²SCAN": 1.51, "PBEsol": 1.65, "LDA": 1.75}, {"member": "-2%", "r²SCAN+rVV10": 1.8, "r²SCAN": 1.74, "PBEsol": 1.89, "LDA": 1.99}, {"member": "-1%", "r²SCAN+rVV10": 2.07, "r²SCAN": 2.0, "PBEsol": 2.17, "LDA": 2.28}, {"member": "0%", "r²SCAN+rVV10": 2.37, "r²SCAN": 2.29, "PBEsol": 2.49, "LDA": 2.62}, {"member": "1%", "r²SCAN+rVV10": 2.69, "r²SCAN": 2.61, "PBEsol": 2.86, "LDA": 2.99}, {"member": "2%", "r²SCAN+rVV10": 3.04, "r²SCAN": 2.95, "PBEsol": 3.26, "LDA": 3.38}, {"member": "3%", "r²SCAN+rVV10": 3.41, "r²SCAN": 3.31, "PBEsol": 3.7, "LDA": 3.82}], "agreement": {"margin": 0.015, "all methods": {"on_each_member's_sign": {"agree": 7, "disagree": 0}, "on_each_pair's_order": {"agree": 21, "disagree": 0}}, "r²SCAN against r²SCAN+rVV10": {"on_each_member's_sign": {"agree": 7, "disagree": 0}, "on_each_pair's_order": {"agree": 21, "disagree": 0}, "mean_difference": -0.0786, "mean_absolute_difference_as_percent_of_the_mean_size": 3.2, "mean_absolute_difference_in_changes_between_members_as_percent_of_their_mean_size": 2.0}, "PBEsol against r²SCAN+rVV10": {"on_each_member's_sign": {"agree": 7, "disagree": 0}, "on_each_pair's_order": {"agree": 21, "disagree": 0}, "mean_difference": 0.151, "mean_absolute_difference_as_percent_of_the_mean_size": 6.2, "mean_absolute_difference_in_changes_between_members_as_percent_of_their_mean_size": 11.5}, "LDA against r²SCAN+rVV10": {"on_each_member's_sign": {"agree": 7, "disagree": 0}, "on_each_pair's_order": {"agree": 21, "disagree": 0}, "mean_difference": 0.267, "mean_absolute_difference_as_percent_of_the_mean_size": 11.0, "mean_absolute_difference_in_changes_between_members_as_percent_of_their_mean_size": 12.9}}}, {"quantity": "the wurtzite phase's d33 with its plane clamped, in pm/V", "methods_and_checks": ["DFT, for one domain at 0 K, from structures that the learned potential PET-MAD proposed. Each functional has its own relaxations. Against measurements, the constants d of stress-free cells in r²SCAN+rVV10 had errors of −22 to +28% (9 values) in AlN and its alloys."], "members": [{"member": "-3%", "r²SCAN+rVV10": 5.09, "r²SCAN": 4.9, "PBEsol": 5.81, "LDA": 5.87}, {"member": "-2%", "r²SCAN+rVV10": 6.36, "r²SCAN": 6.12, "PBEsol": 7.28, "LDA": 7.35}, {"member": "-1%", "r²SCAN+rVV10": 8.02, "r²SCAN": 7.72, "PBEsol": 9.27, "LDA": 9.38}, {"member": "0%", "r²SCAN+rVV10": 10.17, "r²SCAN": 9.78, "PBEsol": 11.97, "LDA": 12.12}, {"member": "1%", "r²SCAN+rVV10": 12.94, "r²SCAN": 12.43, "PBEsol": 15.62, "LDA": 15.75}, {"member": "2%", "r²SCAN+rVV10": 16.48, "r²SCAN": 15.83, "PBEsol": 20.48, "LDA": 20.4}, {"member": "3%", "r²SCAN+rVV10": 21.3, "r²SCAN": 20.37, "PBEsol": 27.58, "LDA": 27.63}], "agreement": {"margin": 0.05, "all methods": {"on_each_member's_sign": {"agree": 7, "disagree": 0}, "on_each_pair's_order": {"agree": 21, "disagree": 0}}, "r²SCAN against r²SCAN+rVV10": {"on_each_member's_sign": {"agree": 7, "disagree": 0}, "on_each_pair's_order": {"agree": 21, "disagree": 0}, "mean_difference": -0.459, "mean_absolute_difference_as_percent_of_the_mean_size": 4.0, "mean_absolute_difference_in_changes_between_members_as_percent_of_their_mean_size": 4.4}, "PBEsol against r²SCAN+rVV10": {"on_each_member's_sign": {"agree": 7, "disagree": 0}, "on_each_pair's_order": {"agree": 21, "disagree": 0}, "mean_difference": 2.52, "mean_absolute_difference_as_percent_of_the_mean_size": 22.0, "mean_absolute_difference_in_changes_between_members_as_percent_of_their_mean_size": 32.9}, "LDA against r²SCAN+rVV10": {"on_each_member's_sign": {"agree": 7, "disagree": 0}, "on_each_pair's_order": {"agree": 21, "disagree": 0}, "mean_difference": 2.59, "mean_absolute_difference_as_percent_of_the_mean_size": 22.6, "mean_absolute_difference_in_changes_between_members_as_percent_of_their_mean_size": 32.5}}}, {"quantity": "the wurtzite phase's thickness coupling kt², in %", "methods_and_checks": ["DFT, for one domain at 0 K, from structures that the learned potential PET-MAD proposed. Each functional has its own relaxations. Against measurements, the coupling of stress-free cells in r²SCAN+rVV10 had errors of −4 to +94% (7 values) in AlN and its alloys."], "members": [{"member": "-3%", "r²SCAN+rVV10": 7.2, "r²SCAN": 6.7, "PBEsol": 8.0, "LDA": 8.6}, {"member": "-2%", "r²SCAN+rVV10": 9.8, "r²SCAN": 9.2, "PBEsol": 10.9, "LDA": 11.6}, {"member": "-1%", "r²SCAN+rVV10": 13.2, "r²SCAN": 12.4, "PBEsol": 14.7, "LDA": 15.7}, {"member": "0%", "r²SCAN+rVV10": 17.5, "r²SCAN": 16.5, "PBEsol": 19.7, "LDA": 20.9}, {"member": "1%", "r²SCAN+rVV10": 22.6, "r²SCAN": 21.4, "PBEsol": 25.8, "LDA": 27.1}, {"member": "2%", "r²SCAN+rVV10": 28.4, "r²SCAN": 27.0, "PBEsol": 32.6, "LDA": 33.6}, {"member": "3%", "r²SCAN+rVV10": 34.9, "r²SCAN": 33.4, "PBEsol": 40.4, "LDA": 41.6}], "agreement": {"margin": 0.15, "all methods": {"on_each_member's_sign": {"agree": 7, "disagree": 0}, "on_each_pair's_order": {"agree": 21, "disagree": 0}}, "r²SCAN against r²SCAN+rVV10": {"on_each_member's_sign": {"agree": 7, "disagree": 0}, "on_each_pair's_order": {"agree": 21, "disagree": 0}, "mean_difference": -1.0, "mean_absolute_difference_as_percent_of_the_mean_size": 5.2, "mean_absolute_difference_in_changes_between_members_as_percent_of_their_mean_size": 3.9}, "PBEsol against r²SCAN+rVV10": {"on_each_member's_sign": {"agree": 7, "disagree": 0}, "on_each_pair's_order": {"agree": 21, "disagree": 0}, "mean_difference": 2.64, "mean_absolute_difference_as_percent_of_the_mean_size": 13.8, "mean_absolute_difference_in_changes_between_members_as_percent_of_their_mean_size": 17.0}, "LDA against r²SCAN+rVV10": {"on_each_member's_sign": {"agree": 7, "disagree": 0}, "on_each_pair's_order": {"agree": 21, "disagree": 0}, "mean_difference": 3.64, "mean_absolute_difference_as_percent_of_the_mean_size": 19.1, "mean_absolute_difference_in_changes_between_members_as_percent_of_their_mean_size": 19.0}}}, {"quantity": "the wurtzite phase's C33, in GPa", "methods_and_checks": ["DFT, for one domain at 0 K, from structures that the learned potential PET-MAD proposed. Each functional has its own relaxations. Against measurements, the stiffness of stress-free cells in r²SCAN+rVV10 had errors of −16 to +14% (19 values) in AlN and its alloys."], "members": [{"member": "-3%", "r²SCAN+rVV10": 310.0, "r²SCAN": 309.0, "PBEsol": 284.0, "LDA": 298.0}, {"member": "-2%", "r²SCAN+rVV10": 284.0, "r²SCAN": 284.0, "PBEsol": 259.0, "LDA": 270.0}, {"member": "-1%", "r²SCAN+rVV10": 258.0, "r²SCAN": 259.0, "PBEsol": 234.0, "LDA": 243.0}, {"member": "0%", "r²SCAN+rVV10": 233.0, "r²SCAN": 234.0, "PBEsol": 208.0, "LDA": 216.0}, {"member": "1%", "r²SCAN+rVV10": 208.0, "r²SCAN": 210.0, "PBEsol": 183.0, "LDA": 190.0}, {"member": "2%", "r²SCAN+rVV10": 184.0, "r²SCAN": 186.0, "PBEsol": 159.0, "LDA": 166.0}, {"member": "3%", "r²SCAN+rVV10": 160.0, "r²SCAN": 162.0, "PBEsol": 134.0, "LDA": 138.0}], "agreement": {"margin": 1.5, "all methods": {"on_each_member's_sign": {"agree": 7, "disagree": 0}, "on_each_pair's_order": {"agree": 21, "disagree": 0}}, "r²SCAN against r²SCAN+rVV10": {"on_each_member's_sign": {"agree": 7, "disagree": 0}, "on_each_pair's_order": {"agree": 21, "disagree": 0}, "mean_difference": 1.0, "mean_absolute_difference_as_percent_of_the_mean_size": 0.5, "mean_absolute_difference_in_changes_between_members_as_percent_of_their_mean_size": 2.0}, "PBEsol against r²SCAN+rVV10": {"on_each_member's_sign": {"agree": 7, "disagree": 0}, "on_each_pair's_order": {"agree": 21, "disagree": 0}, "mean_difference": -25.1, "mean_absolute_difference_as_percent_of_the_mean_size": 10.8, "mean_absolute_difference_in_changes_between_members_as_percent_of_their_mean_size": 1.1}, "LDA against r²SCAN+rVV10": {"on_each_member's_sign": {"agree": 7, "disagree": 0}, "on_each_pair's_order": {"agree": 21, "disagree": 0}, "mean_difference": -16.6, "mean_absolute_difference_as_percent_of_the_mean_size": 7.1, "mean_absolute_difference_in_changes_between_members_as_percent_of_their_mean_size": 5.9}}}]}